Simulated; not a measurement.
{"material": "amorphous SiO₂/largely crystalline HfO₂ with an oxide layer of 50% Nb and 50% Tl", "family": "dipole layers between amorphous silica and largely crystalline hafnia", "design": {"dopant": "Nb", "codopant": "Tl", "share": 50}, "added_cations_1e14_per_cm2": {"Nb": 3.63, "Tl": 3.63}, "method": "Learned potentials made this structure. NEP89 quenched the two films, and PET-MAD relaxed them, and then, with every mass set to 25 u, melted the middle of the stack at 5000 K, held it at 3200 K for 4.5 ps, cooled it to 1400 K in 9 ps and then to 100 K, and relaxed it. r²SCAN at 500 eV (PAW, Γ point, dipole correction) then relaxed it for up to 12 steps, towards 0.12 eV/Å. Atoms tagged 0 stayed where the potentials put them, and those tagged 2 moved as one body. The undoped stacks' and crystalline oxides' values were calculated beforehand in the DFT code, with the same PAW files. A threshold shift is the vacuum step of a blank, which is the same stack with a layer of HfO₂, less this stack's.", "check_against_measurements": "This method missed its check: for six elements, differences between mean shifts were 0.32 V off, where 0.25 was allowed and predicting no change gives 0.44. That supports a large change's direction, and not its size. The other quantities are unchecked. No measured shift was compared for Nb. No measured shift was compared for Tl.", "limits": "There is no silicon channel, gate metal or fixed charge, and the layer was put at the interface by hand. The potentials have no explicit long-range electrostatics. PET-MAD's energies favour large dipoles more than r²SCAN's do, so it probably exaggerates differences between layers. The slab's free faces can set its gap. The melt's height is fixed by an assumed volume for each oxide, which the added thickness mostly repeats.", "note": "This is one small glass. Its step scatters from glass to glass by 0.6 to 1.2 V, depending on the layer, so only the mean of many is a prediction. A state's shares are as the DFT code divides it among the atoms, and another division would give other shares.", "zero_of_the_shifts": "The blank only adds HfO₂ to HfO₂, which should shift nothing, yet its vacuum step lies 0.26 ± 0.05 V from that of the stack with no layer, for an unknown cause. So the zero of these shifts is unsure by about that much, and those from the blank were mostly more negative than the measured ones.", "threshold_shift_of_all_cells_V": {"mean": -0.577, "standard_error": 0.077, "cells": 125, "mean_from_the_stack_with_no_layer": -0.313}, "r2SCAN": {"vacuum_step_hafnia_less_silica_eV": -0.916, "slab_gap_eV": 3.186, "highest_filled_state_shares": {"Si": 0.02, "O": 0.59, "Hf": 0.0, "Nb": 0.02, "Tl": 0.36}, "lowest_empty_state_shares": {"Si": 0.0, "O": 0.32, "Hf": 0.05, "Nb": 0.63, "Tl": 0.01}, "threshold_shift_V": -0.244, "largest_force_left_eV_per_angstrom": 0.092, "dopants": {"Nb": {"effective_coordination_number": 4.23, "oxygen_bond_angstrom": 1.925, "share_of_its_oxygens_on_Si": 0.06, "share_of_its_oxygens_on_Hf": 0.72}, "Tl": {"effective_coordination_number": 3.6, "oxygen_bond_angstrom": 2.625, "share_of_its_oxygens_on_Si": 0.31, "share_of_its_oxygens_on_Hf": 0.44}}, "Si_O_Si_bridges": 47, "oxygens_on_one_Si": 2, "O_O_bonds": 0}, "structure_from_the_learned_potentials": {"cell_angstrom": [10.5, 10.5, 30.0], "elements": "Si Si O O Si O Si O Si Si O O O O O O Si O O Si O O Si O O O O O Si O O O O Si O O Si Si O O Si O Si Si O O Si Si O O O O O O Si O O O O O O O Si O O Si O Si Si O O Si O O O O O O Hf O Hf O O O Hf O O O O O O O Hf O O Hf O O O Hf O Hf Hf Hf Hf O Hf O Hf Hf O Hf O O O O O Hf O O Hf Hf O O Hf Hf O O O O O O O O O Hf Hf O O O Hf O Hf Hf O O O O Nb Nb O Nb O O O Tl Tl O O Nb Tl O Tl O", "tags": "01010000111000011101111001001111111001100001110001010110001110011110111022211112211121111122122211112122122121122121211221212111121112221121111211111111111111111111", "positions_angstrom": [[4.026, 0.804, 6.24], [8.009, 3.668, 12.074], [7.85, 9.579, 5.393], [7.701, 6.652, 10.069], [6.425, 9.243, 6.151], [7.815, 1.216, 8.607], [9.622, 6.257, 6.069], [5.628, 2.714, 8.887], [4.75, 7.832, 10.926], [2.733, 2.57, 10.576], [1.209, 5.502, 11.748], [0.784, 2.546, 5.549], [5.471, 4.987, 5.6], [0.204, 5.222, 5.368], [9.85, 6.064, 7.687], [5.316, 7.634, 9.411], [6.843, 1.989, 9.663], [1.788, 10.101, 9.776], [6.724, 6.075, 7.661], [6.382, 6.428, 9.164], [10.341, 4.415, 9.807], [3.617, 3.884, 10.318], [0.377, 4.166, 11.329], [9.876, 7.841, 5.722], [8.093, 5.905, 5.559], [4.514, 9.398, 11.21], [2.8, 4.302, 5.488], [1.184, 4.244, 7.561], [7.442, 6.758, 11.677], [6.098, 0.856, 10.534], [1.588, 6.254, 9.235], [2.246, 2.094, 9.137], [7.335, 2.622, 13.141], [4.738, 4.034, 9.161], [5.685, 5.134, 9.816], [3.598, 0.368, 7.773], [8.024, 10.09, 8.517], [1.82, 6.678, 10.79], [5.896, 7.258, 11.95], [4.524, 2.376, 6.083], [1.084, 0.961, 5.852], [5.212, 10.276, 5.767], [9.383, 9.387, 5.963], [8.637, 9.516, 11.581], [9.62, 3.712, 12.211], [3.614, 1.432, 11.283], [1.238, 4.073, 5.949], [2.177, 0.593, 8.562], [4.113, 4.438, 7.74], [9.977, 1.502, 14.968], [6.049, 7.687, 5.752], [3.378, 6.992, 11.131], [2.629, 0.649, 5.371], [8.089, 9.522, 10.035], [6.934, 1.046, 13.458], [6.734, 9.429, 7.753], [9.28, 9.691, 7.568], [1.032, 0.646, 7.439], [7.617, 3.066, 10.602], [1.44, 2.934, 11.468], [0.973, 7.994, 11.088], [10.432, 10.447, 5.27], [4.257, 4.004, 6.183], [5.394, 0.703, 12.989], [7.561, 5.245, 12.311], [1.166, 9.603, 11.236], [10.13, 10.099, 11.454], [0.467, 5.274, 8.581], [4.869, 0.441, 11.488], [8.418, 7.977, 12.157], [2.038, 9.976, 12.503], [6.55, 6.152, 6.066], [5.481, 9.832, 23.918], [7.947, 8.413, 22.575], [2.932, 9.956, 24.031], [4.488, 10.303, 16.387], [6.577, 10.131, 20.293], [0.2, 1.266, 22.026], [2.475, 3.068, 18.577], [10.455, 9.983, 24.074], [9.783, 1.409, 23.721], [1.466, 6.818, 20.217], [0.168, 8.217, 22.022], [6.59, 5.004, 18.435], [9.55, 4.746, 23.588], [1.174, 8.503, 18.121], [4.477, 2.633, 15.326], [1.49, 1.128, 18.491], [9.356, 6.348, 20.121], [0.268, 4.818, 21.974], [3.043, 6.613, 23.959], [7.971, 4.561, 22.404], [5.174, 1.346, 19.853], [0.547, 3.072, 23.868], [8.416, 6.439, 24.049], [6.703, 10.017, 22.348], [9.107, 8.256, 18.596], [1.605, 10.497, 16.202], [5.392, 4.994, 21.914], [2.547, 6.539, 18.491], [5.511, 1.357, 22.112], [5.17, 8.331, 19.687], [4.186, 8.295, 23.469], [1.876, 3.068, 22.342], [8.005, 10.035, 18.552], [2.699, 8.322, 22.055], [1.588, 10.019, 22.425], [4.064, 10.119, 19.583], [4.238, 1.109, 23.722], [0.02, 1.24, 19.919], [9.19, 2.893, 20.145], [9.608, 8.088, 23.626], [0.356, 6.498, 23.93], [5.3, 8.456, 21.784], [2.777, 4.86, 22.114], [9.237, 10.165, 20.117], [5.764, 1.799, 24.73], [5.101, 4.745, 19.843], [6.741, 6.779, 20.414], [8.634, 3.018, 24.43], [6.912, 6.387, 22.531], [10.272, 4.56, 19.998], [8.022, 0.929, 23.0], [1.286, 2.954, 20.319], [4.306, 4.996, 23.623], [7.904, 6.559, 18.721], [3.728, 8.168, 17.975], [6.559, 1.033, 18.228], [6.794, 2.98, 16.669], [3.462, 3.073, 23.792], [1.229, 9.994, 20.431], [1.221, 4.802, 18.644], [9.115, 6.626, 16.727], [5.535, 6.825, 23.906], [2.716, 1.204, 22.2], [1.67, 6.523, 22.361], [7.716, 3.017, 18.458], [6.421, 3.0, 19.968], [5.994, 4.352, 24.41], [3.894, 3.022, 20.15], [2.987, 10.12, 17.758], [6.661, 8.336, 18.239], [0.098, 8.361, 19.931], [6.824, 2.866, 23.49], [1.261, 6.377, 16.667], [10.026, 4.612, 15.004], [4.015, 1.719, 17.957], [0.22, 8.27, 14.905], [0.021, 4.866, 16.622], [10.317, 8.106, 16.604], [9.214, 1.441, 18.117], [5.456, 1.559, 16.32], [4.139, 6.576, 19.891], [9.378, 9.862, 16.784], [9.125, 4.534, 18.118], [2.526, 8.289, 14.13], [5.847, 4.851, 15.512], [0.87, 3.031, 16.871], [7.875, 0.011, 12.626], [0.08, 1.104, 16.535], [2.086, 1.579, 13.891], [6.796, 0.753, 15.049], [5.931, 8.578, 15.469], [3.68, 4.76, 18.192]]}, "structure_after_r2SCAN": {"cell_angstrom": [10.5, 10.5, 30.0], "elements": "Si Si O O Si O Si O Si Si O O O O O O Si O O Si O O Si O O O O O Si O O O O Si O O Si Si O O Si O Si Si O O Si Si O O O O O O Si O O O O O O O Si O O Si O Si Si O O Si O O O O O O Hf O Hf O O O Hf O O O O O O O Hf O O Hf O O O Hf O Hf Hf Hf Hf O Hf O Hf Hf O Hf O O O O O Hf O O Hf Hf O O Hf Hf O O O O O O O O O Hf Hf O O O Hf O Hf Hf O O O O Nb Nb O Nb O O O Tl Tl O O Nb Tl O Tl O", "tags": "01010000111000011101111001001111111001100001110001010110001110011110111022211112211121111122122211112122122121122121211221212111121112221121111211111111111111111111", "positions_angstrom": [[4.026, 0.804, 6.24], [8.044, 3.686, 12.036], [7.85, 9.579, 5.393], [7.731, 6.64, 10.053], [6.425, 9.243, 6.151], [7.815, 1.216, 8.607], [9.622, 6.257, 6.069], [5.628, 2.714, 8.887], [4.793, 7.844, 10.922], [2.756, 2.568, 10.576], [1.251, 5.499, 11.741], [0.784, 2.546, 5.549], [5.471, 4.987, 5.6], [0.204, 5.222, 5.368], [9.85, 6.064, 7.687], [5.36, 7.658, 9.409], [6.858, 2.006, 9.658], [1.833, 10.095, 9.78], [6.724, 6.075, 7.661], [6.401, 6.432, 9.164], [10.372, 4.397, 9.811], [3.613, 3.897, 10.304], [0.418, 4.165, 11.332], [9.876, 7.841, 5.722], [8.093, 5.905, 5.559], [4.542, 9.41, 11.232], [2.8, 4.302, 5.488], [1.184, 4.244, 7.561], [7.489, 6.765, 11.661], [6.152, 0.87, 10.556], [1.554, 6.293, 9.254], [2.244, 2.089, 9.147], [7.38, 2.622, 13.082], [4.745, 4.041, 9.16], [5.688, 5.146, 9.813], [3.598, 0.368, 7.773], [8.024, 10.09, 8.517], [1.863, 6.693, 10.81], [5.952, 7.284, 11.936], [4.524, 2.376, 6.083], [1.084, 0.961, 5.852], [5.212, 10.276, 5.767], [9.383, 9.387, 5.963], [8.692, 9.501, 11.543], [9.652, 3.732, 12.215], [3.695, 1.467, 11.267], [1.238, 4.073, 5.949], [2.177, 0.593, 8.562], [4.113, 4.438, 7.74], [10.681, 1.55, 15.179], [6.049, 7.687, 5.752], [3.443, 6.968, 11.096], [2.629, 0.649, 5.371], [8.106, 9.498, 10.018], [7.024, 1.049, 13.414], [6.734, 9.429, 7.753], [9.28, 9.691, 7.568], [1.032, 0.646, 7.439], [7.654, 3.099, 10.559], [1.474, 2.926, 11.486], [1.108, 8.035, 11.204], [10.432, 10.447, 5.27], [4.257, 4.004, 6.183], [5.461, 0.701, 13.014], [7.601, 5.256, 12.292], [1.237, 9.655, 11.276], [10.175, 10.089, 11.404], [0.467, 5.274, 8.581], [4.922, 0.453, 11.504], [8.489, 7.967, 12.135], [2.067, 10.174, 12.518], [6.55, 6.152, 6.066], [6.196, 9.817, 24.065], [8.662, 8.398, 22.722], [3.646, 9.941, 24.178], [5.129, 10.251, 16.613], [7.284, 10.104, 20.43], [0.908, 1.255, 22.175], [3.147, 3.019, 18.722], [11.169, 9.968, 24.221], [10.498, 1.394, 23.868], [2.2, 6.822, 20.36], [0.871, 8.182, 22.163], [7.297, 4.972, 18.618], [10.265, 4.732, 23.735], [1.902, 8.542, 18.278], [4.911, 2.629, 15.617], [2.153, 1.072, 18.644], [10.082, 6.308, 20.239], [0.976, 4.8, 22.11], [3.758, 6.598, 24.106], [8.686, 4.546, 22.551], [5.866, 1.286, 19.995], [1.261, 3.057, 24.014], [9.131, 6.424, 24.196], [7.418, 10.002, 22.495], [9.829, 8.214, 18.704], [2.307, 10.474, 16.324], [6.122, 4.956, 22.058], [3.282, 6.498, 18.666], [6.226, 1.342, 22.259], [5.896, 8.284, 19.841], [4.901, 8.28, 23.616], [2.591, 3.053, 22.489], [8.7, 9.993, 18.677], [3.414, 8.307, 22.202], [2.302, 10.004, 22.572], [4.76, 10.06, 19.749], [4.953, 1.094, 23.869], [0.683, 1.212, 20.079], [9.863, 2.851, 20.318], [10.323, 8.073, 23.773], [1.071, 6.484, 24.077], [6.016, 8.435, 21.936], [3.491, 4.846, 22.261], [9.937, 10.113, 20.243], [6.478, 1.784, 24.876], [5.798, 4.66, 20.014], [7.49, 6.805, 20.57], [9.348, 3.004, 24.577], [7.627, 6.372, 22.678], [10.956, 4.501, 20.138], [8.737, 0.914, 23.147], [1.97, 2.924, 20.455], [5.02, 4.981, 23.77], [8.617, 6.531, 18.868], [4.453, 8.105, 18.138], [7.231, 0.962, 18.324], [7.344, 2.963, 16.816], [4.177, 3.058, 23.939], [1.925, 9.972, 20.593], [1.934, 4.794, 18.796], [9.883, 6.529, 16.883], [6.249, 6.81, 24.052], [3.431, 1.189, 22.347], [2.384, 6.508, 22.507], [8.384, 2.975, 18.545], [7.111, 2.931, 20.074], [6.709, 4.337, 24.556], [4.58, 2.986, 20.333], [3.635, 10.036, 17.962], [7.37, 8.292, 18.369], [0.808, 8.34, 20.07], [7.538, 2.851, 23.637], [2.012, 6.405, 16.845], [11.017, 4.572, 15.12], [4.688, 1.677, 18.17], [0.814, 8.23, 15.048], [0.789, 4.866, 16.782], [11.037, 8.058, 16.759], [9.888, 1.414, 18.273], [6.011, 1.549, 16.481], [4.877, 6.511, 20.045], [10.1, 9.845, 16.946], [9.839, 4.436, 18.244], [3.025, 8.753, 14.114], [6.015, 4.901, 16.014], [1.612, 2.996, 17.082], [7.933, 0.006, 12.569], [0.79, 1.054, 16.718], [2.467, 1.993, 13.957], [7.093, 0.769, 15.0], [6.455, 8.523, 15.626], [4.401, 4.697, 18.319]]}, "run_times": ["melt and quench of 2 cells with the learned potential PET-MAD, 64 runs (164 atoms): 2,164 to 11,485 s each on 4 vCPUs (AMD EPYC, Intel Xeon).", "r²SCAN relaxation, 126 runs (164 atoms): 118 to 1,470 s each on 16 vCPUs (AMD EPYC, Intel Xeon).", "HSE06 single point, 4 runs (164 atoms): 446 to 1,003 s each on 16 vCPUs (AMD EPYC, Intel Xeon)."]}